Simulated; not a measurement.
{"property": "how strain changes a point defect's energies", "host": "rock-salt ZrN", "formula": "ZrN", "defect": "Mg on a site of Zr", "symbol": "Mg_Zr", "method": "Plane-wave PAW DFT, in a supercell of 128 sites with 6×6×6 k-points, Methfessel–Paxton smearing of 0.2 eV and the defect's own symmetry, at 0 K and without vibrations, dispersion or spin–orbit coupling. It started on that site and was rattled and relaxed, and no other site was searched. PBEsol relaxed the atoms to 0.005 eV/Å without strain, and to 0.01 at each strain of the series. r²SCAN and RPBE each moved the atoms again, without strain. Each method has its own lattice and elastic constants, and its cutoff's middle is 510 eV in PBEsol, 570 eV in r²SCAN and 510 eV in RPBE. Each relaxed cell was searched for lower electronic states of that symmetry. A strained one starts from the unstrained structure and magnetic order, so another form may come lower under strain. Dipoles come from the stress less the perfect supercell's, averaged over the defect's own symmetry.", "known_error": "On about 4×4×4 k-points the main method (PBEsol, or RPBE in Fe, Co and Ni) missed 63 measured volumes of solutes and vacancies in elemental metals by just over 25% of their mean size on average, with every clear sign right, which narrowly fails a mark that was set beforehand. It was worst in iron and for both vacancies that were checked, whose contractions came out about twice the measured ones. No compound was checked. The series' departures from straight lines depend on the k-mesh, and are unsure.", "definitions": "Strain and stress are positive in tension. The conventional cell's a lies along x and its b in the plane of x and y, and tensors are listed as xx, yy, zz, yz, xz and xy. The elastic dipole is minus the formation energy's slope in the strain, with the atoms' chemical potentials fixed. The relaxation volume is that energy's slope in the pressure, where 1 Å³ is 6.24 meV/GPa. It's the crystal's change of volume at a fixed number of sites. An atom's listed neighbours are only its nearest, and may leave out bonds that are over about a tenth longer. Under biaxial strain the crystal is a film on the named plane with a free face, and under uniaxial stress a bar along the named direction with free sides, both by linear elasticity.", "notes": [], "host_crystal": {"space_group": "Fm-3m", "a_b_c_Å": {"PBEsol": [4.552, 4.552, 4.552], "r²SCAN": [4.586, 4.586, 4.586], "RPBE": [4.619, 4.619, 4.619]}, "volume_per_atom_Å3": {"PBEsol": 11.79, "r²SCAN": 12.06, "RPBE": 12.32}, "bulk_modulus_GPa": {"PBEsol": 269, "r²SCAN": 262, "RPBE": 237}, "elastic_constants_in_PBEsol_GPa": {"C11": 582, "C12": 112, "C44": 124}}, "structure_in_PBEsol": {"point_group_within_0.04_Å": "m-3m", "in_words": "One Mg has 6 N at 2.25 Å, and lies on a site of Zr, which in the perfect crystal has 6 neighbours at a mean 2.28 Å.", "nearest_atoms_Å": ["Mg 0.00 0.00 0.00", "N 2.25 0.00 0.00", "N 0.00 0.00 -2.25", "N 0.00 0.00 2.25", "N 0.00 -2.25 0.00", "N 0.00 2.25 0.00", "N -2.25 0.00 0.00"]}, "Bader_charges_and_volumes_in_PBEsol": "Mg +1.69 e and 4.8 Å³; the perfect host's N -1.87 e and 12.0 Å³; the perfect host's Zr +1.87 e and 11.6 Å³", "elastic_dipole_eV": {"PBEsol": [-4.0, -4.0, -4.0, 0.0, 0.0, 0.0], "r²SCAN": [-4.6, -4.6, -4.6, 0.0, 0.0, 0.0], "RPBE": [-3.7, -3.7, -3.7, 0.0, 0.0, 0.0]}, "relaxation_volume_Å3": {"PBEsol": -2.4, "r²SCAN": -2.8, "RPBE": -2.5}, "slopes_of_the_formation_energy": {"meV_per_%_of_biaxial_strain": {"(0 0 1)": {"PBEsol": 65, "r²SCAN": 72, "RPBE": 57}}, "meV_per_%_of_strain_under_uniaxial_stress": {"[1 0 0]": {"PBEsol": 27, "r²SCAN": 30, "RPBE": 24}}}, "agreement_of_the_methods": "Each of the defect's volumes and slopes has 3 methods. Of the 3 that aren't close to zero, they agree on every sign, and their range is a median 20% of the largest size.", "series_in_PBEsol": {"hydrostatic_pressure": {"volume_change_%": [-1.5, 0.0, 1.5], "pressure_GPa": [4.17, 0.0, -3.89], "defect": {"change_in_formation_energy_meV": [-64, 0, 56], "mean_distance_from_Mg_to_its_6_nearest_N_Å": [2.237, 2.251, 2.266]}}, "biaxial_strain_on_(0 0 1)": {"strain_%": [-2.0, -1.0, 0.0, 1.0, 2.0], "stress_GPa": [-14.84, -6.95, 0.0, 6.1, 11.43], "volume_change_per_unit_strain": 1.61, "defect": {"change_in_formation_energy_meV": [-179, -77, 0, 52, 82], "mean_distance_from_Mg_to_its_6_nearest_N_Å": [2.219, 2.235, 2.251, 2.268, 2.284]}}, "uniaxial_stress_along_[1 0 0]": {"strain_%": [-1.0, 0.0, 1.0], "stress_GPa": [-5.77, 0.0, 5.15], "volume_change_per_unit_strain": 0.68, "defect": {"change_in_formation_energy_meV": [-34, 0, 21], "mean_distance_from_Mg_to_its_6_nearest_N_Å": [2.244, 2.251, 2.258]}}}, "run_times": ["PBEsol relaxation, in the DFT code (128 atoms): 52 s on 32 vCPUs (AMD EPYC).", "PBEsol relaxation and search for lower states of the perfect supercell, in the DFT code (128 atoms): 114 s on 32 vCPUs (Intel Xeon).", "PBEsol relaxation and search for lower states, in the DFT code (128 atoms): 477 s on 32 vCPUs (Intel Xeon).", "PBEsol relaxations and searches for lower states under strain of the perfect supercell, in the DFT code, 3 runs (128 atoms): 236 to 870 s each on 32 vCPUs (AMD EPYC, Intel Xeon).", "PBEsol relaxations and searches for lower states under strain, in the DFT code, 3 runs (128 atoms): 643 to 1,617 s each on 32 vCPUs (AMD EPYC, Intel Xeon).", "r²SCAN relaxation and search for lower states of the perfect supercell, in the DFT code (128 atoms): 167 s on 32 vCPUs (Intel Xeon).", "r²SCAN relaxation and search for lower states, in the DFT code (128 atoms): 1,108 s on 32 vCPUs (AMD EPYC).", "RPBE relaxation and search for lower states of the perfect supercell, in the DFT code (128 atoms): 165 s on 32 vCPUs (Intel Xeon).", "RPBE relaxation and search for lower states, in the DFT code (128 atoms): 232 s on 32 vCPUs (AMD EPYC)."]}